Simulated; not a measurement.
{"formula": "K2BiAlTe4", "space_group": "I-42m", "property": "refractive index and optical absorption", "method": {"name": "r²SCAN+rVV10 by independent particles, moved to HSE06's gap, without excitons, local fields, phonons or spin–orbit coupling", "program": "dft", "known_error": "In our tests on 54 crystals with direct gaps over 1.2 eV, it missed the refractive index measured below the gap by 3% on average, while Abbe numbers were about a quarter too high, and absorption near the edge was often only half the measured."}, "notes": ["If p, d or f levels of Bi and Te form a band edge, spin–orbit coupling mixes them, which can brighten a weak or forbidden transition, though not one that parity forbids.", "The onsets share the error of HSE06's gap. In our tests on 56 compounds of Tl, Pb or Bi, HSE06 without spin–orbit coupling missed the measured gap by 0.5 eV on average, and was usually too wide.", "Coordinates of k are in the reciprocal axes of the conventional cell.", "The remaining notes are on the crystal's structure and ground state.", "Without spin–orbit coupling, the gap in r²SCAN+rVV10 of a compound of Pb, Bi or Po can be far wider than the real one, as it is in PbTe and Bi₂Te₃.", "With spin–orbit coupling a gap in r²SCAN+rVV10 is usually too narrow, so it needn't be nearer the real one than the gap without."], "caution": "Some of these results are doubtful; see the notes after them.", "structure": {"cell": {"a": 8.567, "c": 7.511}, "sites": [["K", "4c", 0, 0.5, 0], ["Bi", "2a", 0, 0, 0], ["Al", "2b", 0, 0, 0.5], ["Te", "8i", 0.1752, 0.1752, 0.2873]], "relaxed_in": "r²SCAN+rVV10", "starting_structure": "a calculated one from the Alexandria database"}, "values": {"refractive_index_at_long_wavelengths": 2.88, "electronic_permittivity": 8.31, "refractive_index_at_589_nm": 3.44, "refractive_index_at_589_nm_by_polarisation": {"across c": 3.24, "along c": 3.81}, "birefringence_at_long_wavelengths": 0.532, "birefringence_at_589_nm": 0.576, "abbe_number": null, "onset_of_direct_absorption_at_1_per_μm_eV": 1.86, "onset_above_band_gap_eV": 0.72, "onset_of_direct_absorption_at_10_per_μm_eV": 1.99, "direct_absorption_at_589_nm_per_μm": 22, "efficiency_of_an_ideal_solar_cell_0.5_μm_thick_by_direct_absorption_percent": 13.5}, "ground_state": {"method": "r²SCAN+rVV10", "program": "dft", "energy_above_hull_meV_per_atom": 60, "magnetic_order": "none"}, "notes_on_the_results": {"notes": ["Every transition is moved up by 0.24 eV, which makes the least direct gap 1.86 eV, as in HSE06. The band gap in HSE06 is 1.14 eV, and without phonons nothing is absorbed between the two.", "The transition across r²SCAN+rVV10's least direct gap, at the zone-boundary point k = (0.5, 0, 0.5), is weak: its Kane energy 2|p|²/m is 0.47 eV, as a mean over polarisations (0.38 across c and 0.66 along c). The first transition at that point whose mean Kane energy is 1 eV or more lies 1.59 eV higher.", "Up to 9 eV, the mean ε₂, smoothed by 0.1 eV, has peaks of 6.8 at 2.3 eV, 16 at 3.3 eV and 9.3 at 5.5 eV.", "Light of 589 nm lies above the direct gap, so the index there is the real part of a complex one, which we haven't tested and which can change fast with the wavelength. The mean index doesn't rise from 656 nm to 486, where it is 3.82 and 2.95, so it has no Abbe number.", "Sunlight (AM1.5G) offers 42.9 mA/cm² above the band gap of 1.14 eV, of which a film 500 nm thick on a mirror, with no reflection at its front, absorbs 17.8 by direct transitions. With only the radiative loss of a perfect absorber with that gap, a film's efficiency would be 13.5%. With so indirect a gap a real film also absorbs with a phonon's help, as silicon does, and could be far more efficient.", "Spin–orbit coupling, which is left out, narrows the least direct gap by 0.41 eV, and may move the onsets by as much. A solar cell's efficiency could be far from this one."]}, "run_times": {"this_property": ["HSE06 single point with band energies (8 atoms, 4×4×4 k-mesh, bands at 1 k-point): 43 s on 16 vCPUs (Intel Xeon).", "r²SCAN+rVV10 single point with independent-particle optics (8 atoms, 4×4×4 k-mesh, 98 bands, k·p interpolation between the k-points): 35 s on 4 vCPUs (Intel Xeon).", "r²SCAN+rVV10 single point with independent-particle optics (8 atoms, 4×4×4 k-mesh, 1 k-point for the optics, 17 empty bands): 19 s on 4 vCPUs (Intel Xeon).", "Together these used 15 vCPU-minutes."]}}